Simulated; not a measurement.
{"formula": "LaPtGeSi2", "space_group": "I4mm", "property": "Bader charges", "method": {"name": "r²SCAN, with Bader's analysis of the density", "program": "our DFT code", "known_error": "In our tests on over 100 crystals, our DFT code's and VASP's mean charges of an element differed by 0.01 e in the median, and by about 0.3 e at most, in perchlorates, where our DFT code's match a calculation with all the electrons."}, "notes": ["A Bader charge is not an oxidation state: in a salt it's usually smaller, and in an alloy it also counts how the atoms share the space.", "Our own script averages the atoms' charges, and gives any maximum of the density on a bond between two like atoms of a non-metal or metalloid to those atoms.", "Electrons between the atoms, as in an electride, count as an atom's unless the density has a maximum there.", "The values leave out spin–orbit coupling."], "structure": {"cell": {"a": 4.407, "c": 9.819}, "sites": [["La", "2a", 0, 0, 0], ["Pt", "2a", 0, 0, 0.3403], ["Ge", "2a", 0, 0, 0.5977], ["Si", "4b", 0, 0.5, 0.2392]], "relaxed_in": "r²SCAN", "starting_structure": "a calculated one from the Open Quantum Materials Database"}, "values": {"mean_charges_e": {"La": 1.6, "Pt": -1.81, "Ge": -0.48, "Si": 0.35}, "mean_basin_volumes_Å3": {"La": 21.1, "Pt": 24.6, "Ge": 19.3, "Si": 15.2}}, "ground_state": {"method": "r²SCAN", "program": "our DFT code", "energy_above_hull_meV_per_atom": 42, "magnetic_order": "none"}, "run_times": {"this_property": ["Our DFT code, r²SCAN single point with Bader charges (5 atoms, 972 k-points): 18 s on 4 vCPUs (AMD EPYC)."]}}